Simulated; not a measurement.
{"formula": "MgTi2O5", "space_group": "Cmcm", "property": "the band gap as a Kohn–Sham gap plus an explicit derivative discontinuity", "method": {"name": "the GLLB-SC potential, starting from the crystal as relaxed in r²SCAN", "program": "GPAW 26.7.0", "run_in": "GLLB-SC", "in_general": "Kuisma and colleagues' potential (2010) models exact exchange, and jumps when an electron is added. It runs self-consistently on the ground state's structure, in any antiferromagnetic order, without spin–orbit coupling. Against measured gaps (Tran and Blaha's list, 2017), at measured cells, ours err by 0.35 eV without bias for 29 common s–p semiconductors. They average 0.8 eV too high for 19 wide-gap insulators, and 0.9 too low for four copper(I) compounds. GPAW gives the levels and the discontinuity, and our own scripts find the band edges. Any check in JDFTx uses pseudopotentials from an atomic solver of our own, since it can't read GPAW's files.", "caveats": ["Real samples have Mg and Ti partly exchanged. This is the fully ordered structure."]}, "values": {"band_gap_in_GLLB-SC_in_eV": 5.01, "excess_of_the_least_direct_gap_over_the_band_gap_in_GLLB-SC_in_eV": 0.05}, "structure": {"cell": {"a": 3.728, "b": 9.724, "c": 10.015}, "sites": [["Mg", "4c", 0, 0.196, 0.25], ["Ti", "8f", 0, 0.1328, 0.5672], ["O", "4c", 0, 0.7833, 0.25], ["O", "8f", 0, 0.0465, 0.113], ["O", "8f", 0, 0.3137, 0.0623]], "relaxed_in": "r²SCAN", "starting_structure": "a calculated one from the Materials Project"}, "notes_on_the_results": {"notes": ["Band gap in GLLB-SC, by GPAW, on the structure that r²SCAN gave: 5.01 eV, indirect, from Γ to the zone-boundary point k = (0, 1, 0). The least direct gap is 5.06 eV, at Γ. Here k is in the reciprocal axes of the conventional cell.", "The Kohn–Sham levels lie 4.02 eV apart, and the derivative discontinuity raises the empty ones by 1.00 eV.", "Band gap in r²SCAN itself, by our DFT code in the ground state: 3.26 eV, indirect, from Γ to the zone-boundary point k = (0, 1, 0)."]}, "run_times": {"this_calculation": ["GPAW, GLLB-SC ground state and band-edge search (16 atoms, 48 k-points): 5.6 min on 16 vCPUs (AMD EPYC)."]}}